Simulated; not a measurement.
{"formula": "ScZrIn", "space_group": "P6_3/mmc", "property": "altermagnetism and spin splitting", "method": {"name": "r²SCAN", "program": "dft", "known_error": "Its classing of a given order agreed with a second analysis for all 137 antiferromagnets in our tests, so it is as sure as the calculated order and structure."}, "notes": ["The remaining notes are on the crystal's structure and ground state.", "r²SCAN can give a metal moments that are too large, or that the real one lacks, and can choose the wrong order."], "caution": "The crystal's structure or ground state is in some doubt; see the notes after the results.", "values": {"is_altermagnet": false, "largest_spin_moment_within_a_sphere_μB": 0.73, "best_other_order_less_best_altermagnet_meV_per_magnetic_atom": -42}, "structure": {"cell": {"a": 5.029, "c": 6.224}, "sites": [["Sc", "2c", "1/3", "2/3", 0.25], ["Zr", "2a", 0, 0, 0], ["In", "2d", "1/3", "2/3", 0.75]], "relaxed_in": "r²SCAN", "starting_structure": "a calculated one from the Alexandria database"}, "ground_state": {"method": "r²SCAN", "program": "dft", "energy_above_hull_meV_per_atom": 1, "magnetic_order": "antiferromagnetic"}, "notes_on_the_results": {"notes": ["In the calculated order, spins are opposed in all of the Zr–Zr pairs at 3.11 Å. The real crystal's pattern can be another.", "It isn't an altermagnet, since a translation takes one spin's atoms to the other's, which makes the two spins' bands the same at every k-point. Of the orders that were searched, the best altermagnet lies 42 meV per Zr higher. That compares the best order of each sort on the structure and k-points of the search's rougher runs, and so leaves out what each gains by relaxing.", "The remaining notes are on the crystal's structure and ground state.", "A non-collinear magnetic order, of which none was calculated, is likely to be lower.", "In its magnetic order, a distortion strains the crystal by up to 0.8%, which is averaged out in the structure that is given."]}}